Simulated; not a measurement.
{"series": "Exchange of OEt in M(OEt)4 with NH3, in the gas", "what_changes": "the central atom, M", "about": "These values are gathered from the members' own records, and the series may have further members that aren't given here. A pair of members is compared in the methods that have both. The methods disagree on it if two put it in opposite orders, each by more than any stated margin, and it's otherwise too close to tell if one is within that margin. Signs are counted likewise. A percentage is null where the mean size is within the margin. Agreement between methods doesn't show that they're right.", "quantities": [{"quantity": "the reaction's enthalpy at 298 K, in kJ/mol", "methods_and_checks": ["Single points, in Gaussian bases, on PBE0-D3(BJ) structures, with shared vibrational and spin–orbit terms. CCSD(T) is in a triple-zeta basis, with MP2's correction to quadruple zeta. A member may never have been made. The check that follows covers only the members that are marked as within it. On 30 measured exchange enthalpies (nearly all the mean, per ligand, of replacing all of a centre's halides, methyls or hydrides with HF or water), ωB97M-V is off by a mean of 5 kJ/mol (11%), and passes the marks that were set beforehand."], "members": [{"member": "Ti(OEt)4", "ωB97M-V": 67.5, "PBE0-D3(BJ)": 68.6, "r²SCAN-D4": 73.3, "ωB97M(2)": 71.3, "CCSD(T)": 70.6}, {"member": "Zr(OEt)4", "ωB97M-V": 78.4, "PBE0-D3(BJ)": 77.7, "r²SCAN-D4": 79.8, "ωB97M(2)": 81.1, "CCSD(T)": 81.3}, {"member": "Hf(OEt)4", "ωB97M-V": 71.9, "PBE0-D3(BJ)": 71.2, "r²SCAN-D4": 73.8, "ωB97M(2)": 74.4, "CCSD(T)": 79.2}, {"member": "V(OEt)4", "ωB97M-V": 47.0, "PBE0-D3(BJ)": 46.7, "r²SCAN-D4": 52.6, "ωB97M(2)": 50.9}, {"member": "Si(OEt)4", "ωB97M-V": 51.6, "PBE0-D3(BJ)": 48.1, "r²SCAN-D4": 52.7, "ωB97M(2)": 51.3, "CCSD(T)": 53.8}, {"member": "Ge(OEt)4", "ωB97M-V": 27.2, "PBE0-D3(BJ)": 23.7, "r²SCAN-D4": 30.1, "ωB97M(2)": 29.1, "CCSD(T)": 28.8}, {"member": "Sn(OEt)4", "ωB97M-V": 23.2, "PBE0-D3(BJ)": 20.9, "r²SCAN-D4": 28.6, "ωB97M(2)": 24.7, "CCSD(T)": 23.7}], "agreement": {"margin": 4.0, "all methods": {"on_each_member's_sign": {"agree": 7, "disagree": 0}, "on_each_pair's_order": {"agree": 17, "disagree": 0, "too_close_to_tell": 4}}, "PBE0-D3(BJ) against ωB97M-V": {"on_each_member's_sign": {"agree": 7, "disagree": 0}, "on_each_pair's_order": {"agree": 18, "disagree": 0, "too_close_to_tell": 3}, "mean_difference": -1.41, "mean_absolute_difference_as_percent_of_the_mean_size": 3.3, "mean_absolute_difference_in_changes_between_members_as_percent_of_their_mean_size": 7.9}, "r²SCAN-D4 against ωB97M-V": {"on_each_member's_sign": {"agree": 7, "disagree": 0}, "on_each_pair's_order": {"agree": 18, "disagree": 0, "too_close_to_tell": 3}, "mean_difference": 3.44, "mean_absolute_difference_as_percent_of_the_mean_size": 6.6, "mean_absolute_difference_in_changes_between_members_as_percent_of_their_mean_size": 9.4}, "ωB97M(2) against ωB97M-V": {"on_each_member's_sign": {"agree": 7, "disagree": 0}, "on_each_pair's_order": {"agree": 18, "disagree": 0, "too_close_to_tell": 3}, "mean_difference": 2.29, "mean_absolute_difference_as_percent_of_the_mean_size": 4.5, "mean_absolute_difference_in_changes_between_members_as_percent_of_their_mean_size": 6.5}, "CCSD(T) against ωB97M-V": {"on_each_member's_sign": {"agree": 6, "disagree": 0}, "on_each_pair's_order": {"agree": 13, "disagree": 0, "too_close_to_tell": 2}, "mean_difference": 2.93, "mean_absolute_difference_as_percent_of_the_mean_size": 5.5, "mean_absolute_difference_in_changes_between_members_as_percent_of_their_mean_size": 9.2}}}, {"quantity": "the saddle point's enthalpy over the separate reactants at 298 K, in kJ/mol", "methods_and_checks": ["Single points, in Gaussian bases, on PBE0-D3(BJ) structures, with shared vibrational and spin–orbit terms. CCSD(T) is in a triple-zeta basis, with MP2's correction to quadruple zeta. A member may never have been made. The check that follows covers only the members that are marked as within it. A check on 9 measured activation energies (of β-hydride elimination from alkyls of B, Al and Ga, and of the decay of SiH4, Si2H6 and GeH4) missed its marks, as only 5 gave a saddle in PBE0. With ωB97M-V added for such saddles, 9 of the same cases give one, and ωB97M-V is off by a mean of 10 kJ/mol (6.3%), and most on Si2H6, whose saddle lies under its products. Its changes between like molecules are 83% off, and too few are clear for a verdict. Any complex of the two reactants isn't calculated here. Where a Lewis acid meets a base such as NH3 or H2O, the barrier from their complex can be higher by 100 kJ/mol or more."], "members": [{"member": "Ti(OEt)4", "note": "In enthalpy the saddle lies below the separate products, so parting those takes more than this barrier.", "ωB97M-V": 52.7, "PBE0-D3(BJ)": 48.6, "r²SCAN-D4": 44.3, "ωB97M(2)": 52.7, "CCSD(T)": 50.0}, {"member": "Zr(OEt)4", "note": "In enthalpy the saddle lies below the separate products, so parting those takes more than this barrier.", "ωB97M-V": 35.7, "PBE0-D3(BJ)": 30.5, "r²SCAN-D4": 26.7, "ωB97M(2)": 38.8, "CCSD(T)": 36.2}, {"member": "Hf(OEt)4", "note": "In enthalpy the saddle lies below the separate products, so parting those takes more than this barrier.", "ωB97M-V": 35.8, "PBE0-D3(BJ)": 34.4, "r²SCAN-D4": 32.6, "ωB97M(2)": 37.9, "CCSD(T)": 40.5}, {"member": "V(OEt)4", "ωB97M-V": 53.6, "PBE0-D3(BJ)": 48.8, "r²SCAN-D4": 44.9, "ωB97M(2)": 53.5}, {"member": "Si(OEt)4", "ωB97M-V": 117.6, "PBE0-D3(BJ)": 107.8, "r²SCAN-D4": 107.1, "ωB97M(2)": 120.7, "CCSD(T)": 123.5}, {"member": "Ge(OEt)4", "ωB97M-V": 72.5, "PBE0-D3(BJ)": 62.9, "r²SCAN-D4": 58.5, "ωB97M(2)": 75.7, "CCSD(T)": 77.5}, {"member": "Sn(OEt)4", "note": "In enthalpy the saddle lies below the separate products, so parting those takes more than this barrier.", "ωB97M-V": 7.2, "PBE0-D3(BJ)": -0.6, "r²SCAN-D4": -4.4, "ωB97M(2)": 10.3, "CCSD(T)": 9.9}], "agreement": {"margin": 4.0, "all methods": {"on_each_member's_sign": {"agree": 6, "disagree": 1}, "on_each_pair's_order": {"agree": 19, "disagree": 0, "too_close_to_tell": 2}}, "PBE0-D3(BJ) against ωB97M-V": {"on_each_member's_sign": {"agree": 6, "disagree": 0, "too_close_to_tell": 1}, "on_each_pair's_order": {"agree": 19, "disagree": 0, "too_close_to_tell": 2}, "mean_difference": -6.1, "mean_absolute_difference_as_percent_of_the_mean_size": 11.4, "mean_absolute_difference_in_changes_between_members_as_percent_of_their_mean_size": 9.3}, "r²SCAN-D4 against ωB97M-V": {"on_each_member's_sign": {"agree": 6, "disagree": 1}, "on_each_pair's_order": {"agree": 19, "disagree": 0, "too_close_to_tell": 2}, "mean_difference": -9.34, "mean_absolute_difference_as_percent_of_the_mean_size": 17.4, "mean_absolute_difference_in_changes_between_members_as_percent_of_their_mean_size": 9.6}, "ωB97M(2) against ωB97M-V": {"on_each_member's_sign": {"agree": 7, "disagree": 0}, "on_each_pair's_order": {"agree": 19, "disagree": 0, "too_close_to_tell": 2}, "mean_difference": 2.07, "mean_absolute_difference_as_percent_of_the_mean_size": 3.9, "mean_absolute_difference_in_changes_between_members_as_percent_of_their_mean_size": 4.0}, "CCSD(T) against ωB97M-V": {"on_each_member's_sign": {"agree": 6, "disagree": 0}, "on_each_pair's_order": {"agree": 14, "disagree": 0, "too_close_to_tell": 1}, "mean_difference": 2.68, "mean_absolute_difference_as_percent_of_the_mean_size": 6.7, "mean_absolute_difference_in_changes_between_members_as_percent_of_their_mean_size": 8.6}}}]}